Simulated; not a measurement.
{"defect": "a vacancy of N", "place": "0.5 Å into the GaN from interface 2, GaN(1-100) under Si₃N₄", "stack": "Si₃N₄ on GaN(1-100)", "series": ["the N vacancy in a stack of Si₃N₄ on GaN(1-100), by its depth at interface 2, GaN(1-100) under Si₃N₄"], "model": "The clean cell has 298 atoms and is 12.7 × 10.4 Å in the plane. It repeats 13 Å of GaN and 11 Å of amorphous Si₃N₄, with no vacuum. In the plane the GaN has r²SCAN's lattice constant (a = 3.184 Å). The film is one small, fully bonded network of about 2.8 g/cm³, which stands in for the glass. 10% of its atoms are H, which its band edges and permittivity leave out. Each face has seven Ga–N and seven N–Si bonds to the film. In r²SCAN the highest filled level, which lies mostly on N in the film, is 0.8 eV over the channel's valence edge. One H bridges Ga and Si. The cell is one of 48 networks that were annealed by switching bonds under a model of springs, with 18 H atoms on chosen sorts of site. The learned potential PET-MAD relaxed the lowest, and r²SCAN chose among eight for a low energy, a clean gap, a small field in the channel and a usual density. The cell was aged until 47 anneals and pushes with PET-MAD proposed nothing that r²SCAN put 0.01 eV lower. r²SCAN then relaxed its atoms and its period. A real interface has many local structures, and this is only one.", "method": "Plane-wave PAW DFT in our DFT code, with waves that fade out about a cutoff of 510 eV and end at 561, the one k-point (¼, ¼, ¼) and 0.01 eV of Gaussian smearing. The meta-GGA r²SCAN and the screened hybrid HSE06 each relaxed all the atoms, at a fixed lattice. The learned potential PET-MAD, which knows no charge, relaxed 86 starts near this site and proposed 32 forms. Rough neutral single points, and then the relaxed states' orbitals, suggested which charges could be stable with the Fermi level between about 0.0 and 4.8 eV on HSE06's scale below. No charge past ±4 was tried, nor past ±2 in a cell that differs from the clean one only by an O atom or an added H. r²SCAN relaxed the likeliest forms, and some that were built by rule, with the charge +4, +3, +2, +1, 0, −1, −2, −3 or −4. In each charge that it held, it also relaxed any new form among the lowest two that another learned potential found from those forms and 32 or more distortions. That search had two rounds, whose starts and forms are counted together, repeats included. The second had more and other distortions, and handed up to twice as many forms to r²SCAN. In the end each charge's Gaussian was moved across the layers from the defect's centre, by its fitted dipole over that charge and by 4 Å at most. The dipole was fitted again there, and that correction is the one used unless it gave a lower energy. The forms were then ranked again. HSE06 relaxed the lowest of them and further starts, with the charge +4, +3, +2, +1, 0, −1, −2 or −3. Each charge's lowest state was then solved again, in every functional, with a free spin and a search for lower electronic states. A charge counts only if it stays at the defect. Its periodic images are removed by this study's own solution of Komsa and Pasquarello's model, with a Gaussian charge and a fitted dipole between layers of calculated permittivity, lined up at the far atoms. As a check, HSE06 relaxed each state again in a cell of twice the area, without that search. A layer's band edges are calculated apart, in the same functional on a k-mesh, and lined up by the potential at its inner atoms. They are the bulk material's, and lack a thin layer's confinement, though a monolayer's are those of the lone sheet. A crystal's have r²SCAN's shift from spin–orbit coupling, which nothing else has, and a glass's lie in the tails of its bands. No energy has vibrations or temperature.", "known_errors": "Against 10 measured levels of dangling bonds at Si and SiC under SiO₂, HSE06 was 0.58 eV off on average (28% of the gap). That failed our check, as it did no better between like cases than predicting no change. On Si its +1/0 levels were on average 0.31 eV too low (28%), and its 0/−1 levels 0.13 eV too high (12%). On SiC those of a C adatom over a second-layer C, which may not be the measured centre, were 2.01 eV too high (62%). On the hollow site, which was tried afterwards, its +1/0 level was 0.43 eV too low (13%), and its 0/−1 level 0.92 eV too high (28%). Against 46 measured levels of main-group defects in bulk crystals, placed in the middle of such stacks' channels, HSE06 gave a value for 43, and was 0.13 eV off on average (7% of the gap). That missed our marks, but beat predicting no change between like cases. Against 24 measured levels of transition metals placed likewise, HSE06 was 0.18 eV off on average (13% of the gap). That passed our check. Against 9 measured levels in insulators, which are less surely assigned, HSE06 gave a value for 7, and was 0.54 eV off on average (8% of the insulator's calculated gap), mostly too low. That missed our marks, but beat predicting no change between like cases. Against 36 measured valence offsets at insulators, HSE06 was 0.73 eV off on average (36% of their size), mostly too low. That missed our marks, but beat predicting no change between like cases. HSE06's isotropic hyperfine couplings were a median of 22% from 9 measured ones. That missed our marks, but beat predicting no change between like cases. At the nitride's K centre (a dangling bond on Si with three N behind it), HSE06 had the neutral's spin on that Si, as measured, at 6 of 6 sites, and the measured negative U at 2 of 6 sites (with no value at 1). The mean of its two levels was 1.22 eV too low (27% of the gap). This is no independent check. A 4×4 k-mesh moved r²SCAN's formation energies of seven defects by up to 0.03 eV (about 1%) in a stack on Si that is 12 Å wide, and a Si vacancy's by 0.18 eV (about 5%) in one of 11 Å. The search for forms had one round unless the method says two, and it can miss a lower one, above all in a glass. After one round, a harder search put some charge over 0.1 eV lower in r²SCAN in 18 of 70 random defects, by 0.55 eV on average (19% of those formation energies) and up to 1.3. After two, a third round did so in 8 of 50 others, by 0.47 eV on average (23% of those formation energies) and up to 1.0. A state with fewer than two unpaired electrons had our DFT code's light search for lower electronic states, and its standard one lowered none of 180 such states. In 139 defects, VASP's r²SCAN levels on the same structures differed by 0.02 eV on average (0.8% of the first layer's HSE06 gap).", "notes": ["In HSE06 these atoms have left their sites in the clean stack, by up to 2.2 Å: in charge +3 and +2, Si224. The energies and levels of such a charge include that rearrangement.", "In HSE06's charge +3 the stack's own anions have bonded to each other (N254–N259), which takes two holes. A level that makes such a bond may be the stack's own, and the search reaches it beside only some defects.", "In HSE06 the valence band of amorphous Si₃N₄ reaches into the gap of GaN, to 1.01 eV, so a level or a Fermi level under that lies in that band.", "At a level outside the gap of GaN, one of the two charges would in time give its carrier to those bands. It stays at the defect here, since this thin cell's gap is wider or its own atoms hold it."], "conventions": "Edges, levels and orbitals count from each functional's own valence edge of GaN, where that layer comes nearest to the defect. A formation energy has the Fermi level there, and exchanges atoms with N₂ molecules. Atoms keep their numbers in the clean stack. The near atoms' places count from the defect's centre, with z across the layers. Each is at its periodic image nearest that, so a bond may cross the cell's edge. An IAO charge is an atom's charge in our DFT code's intrinsic atomic orbitals. A distortion includes any shift of whole layers against each other, which so small a cell can exaggerate.", "the_site_in_the_clean_stack_in_HSE06": {"atoms": [{"atom": "N7", "bonds_angstrom": ["Si 1.781", "Ga 2.030", "Ga 2.039", "Ga 2.054"], "bond_angles_degrees": [101.5, 102.5, 107.3, 113.2, 113.2, 117.0], "iao_charge": -0.88}], "distances_between_its_neighbours_angstrom": [2.98, 3.15, 3.19, 3.27, 3.3, 3.41]}, "band_edges_eV": {"HSE06": {"GaN": {"valence": 0.0, "conduction": 3.21}, "amorphous Si₃N₄": {"valence": 1.01, "conduction": 5.46}}, "HISS": {"GaN": {"valence": 0.0, "conduction": 4.06}, "amorphous Si₃N₄": {"valence": 0.95, "conduction": 6.23}}, "TASK": {"GaN": {"valence": 0.0, "conduction": 3.11}, "amorphous Si₃N₄": {"valence": 1.08, "conduction": 5.59}}, "r²SCAN": {"GaN": {"valence": 0.0, "conduction": 2.36}, "amorphous Si₃N₄": {"valence": 1.07, "conduction": 4.62}}, "G₀W₀ from HSE06, in the bulk crystal, on HSE06's scale, with no like correction to the defect's levels": {"known_error": "G₀W₀'s edges aren't shown to be better than the hybrids'. It has no vertex terms or vibrations, its gap of Si is 1.41 eV, or 26% over the 1.12 measured at room temperature, and a start from r²SCAN made seven crystals' gaps 6 to 15% narrower.", "GaN": {"valence": -0.8, "conduction": 3.11}}}, "lowest held charges as the Fermi level rises through the gap of GaN": {"HSE06": ["+3", "+1", "0", "−1"], "HISS": ["+3", "+1", "−1"], "TASK": ["+3", "+1", "0", "−1"], "r²SCAN": ["+3", "+1", "0", "−1"]}, "charge_transition_levels": [{"charges": "+3/+2", "eV": {"HSE06": 1.82, "HISS": 2.28, "TASK": 1.34, "r²SCAN": 1.21}, "against GaN": {"in the gap": ["HSE06", "HISS", "TASK", "r²SCAN"]}, "in_HSE06": {"both_charges_can_be_the_lowest": false, "mass_weighted_distortion_angstrom_root_u": 3.3, "from the edges of GaN, eV": {"over_valence": 1.82, "under_conduction": 1.39}, "from the edges of amorphous Si₃N₄, eV": {"over_valence": 0.8, "under_conduction": 3.64}, "at the fixed atoms of charge +3": {"vertical_level_eV": 2.6, "relaxation_energy_eV": 0.78}, "at the fixed atoms of charge +2": {"vertical_level_eV": 0.92, "relaxation_energy_eV": 0.9}, "eV in a cell of twice the area": 1.72}}, {"charges": "+3/+1", "eV": {"HSE06": 1.27, "HISS": 1.56, "TASK": 0.53, "r²SCAN": 0.64}, "against GaN": {"in the gap": ["HSE06", "HISS", "TASK", "r²SCAN"]}, "in_HSE06": {"both_charges_can_be_the_lowest": true, "mass_weighted_distortion_angstrom_root_u": 11.2, "note": "The two charges differ in their bonds, so the distortion and any relaxation energy include that rebonding, which may have a barrier.", "from the edges of GaN, eV": {"over_valence": 1.27, "under_conduction": 1.94}, "from the edges of amorphous Si₃N₄, eV": {"over_valence": 0.26, "under_conduction": 4.18}, "eV in a cell of twice the area": 1.25}}, {"charges": "+2/+1", "eV": {"HSE06": 0.73, "HISS": 0.84, "TASK": -0.28, "r²SCAN": 0.08}, "against GaN": {"in the gap": ["HSE06", "HISS", "r²SCAN"], "under the valence edge": ["TASK"]}, "in_HSE06": {"both_charges_can_be_the_lowest": false, "mass_weighted_distortion_angstrom_root_u": 11.2, "note": "The two charges differ in their bonds, so the distortion and any relaxation energy include that rebonding, which may have a barrier.", "from the edges of GaN, eV": {"over_valence": 0.73, "under_conduction": 2.48}, "from the edges of amorphous Si₃N₄, eV": {"over_valence": -0.28, "under_conduction": 4.73}, "at the fixed atoms of charge +2": {"vertical_level_eV": 2.67, "relaxation_energy_eV": 1.94}, "eV in a cell of twice the area": 0.78}}, {"charges": "+1/0", "eV": {"HSE06": 2.41, "HISS": 2.95, "TASK": 1.92, "r²SCAN": 1.77}, "against GaN": {"in the gap": ["HSE06", "HISS", "TASK", "r²SCAN"]}, "in_HSE06": {"both_charges_can_be_the_lowest": true, "mass_weighted_distortion_angstrom_root_u": 4.7, "note": "The two charges differ in their bonds, so the distortion and any relaxation energy include that rebonding, which may have a barrier.", "from the edges of GaN, eV": {"over_valence": 2.41, "under_conduction": 0.8}, "from the edges of amorphous Si₃N₄, eV": {"over_valence": 1.4, "under_conduction": 3.04}, "at the fixed atoms of charge +1": {"vertical_level_eV": 3.42, "relaxation_energy_eV": 1.01}, "at the fixed atoms of charge 0": {"vertical_level_eV": 1.48, "relaxation_energy_eV": 0.93}, "eV in a cell of twice the area": 2.45}}, {"charges": "0/−1", "eV": {"HSE06": 2.45, "HISS": 2.93, "TASK": 2.01, "r²SCAN": 1.91}, "against GaN": {"in the gap": ["HSE06", "HISS", "TASK", "r²SCAN"]}, "in_HSE06": {"both_charges_can_be_the_lowest": true, "mass_weighted_distortion_angstrom_root_u": 2.9, "from the edges of GaN, eV": {"over_valence": 2.45, "under_conduction": 0.76}, "from the edges of amorphous Si₃N₄, eV": {"over_valence": 1.44, "under_conduction": 3.01}, "at the fixed atoms of charge 0": {"vertical_level_eV": 3.27, "relaxation_energy_eV": 0.82}, "at the fixed atoms of charge −1": {"vertical_level_eV": 1.66, "relaxation_energy_eV": 0.79}, "eV in a cell of twice the area": 2.42}}, {"charges": "−1/−2", "eV": {"HSE06": 4.23, "HISS": 4.81, "TASK": 3.84, "r²SCAN": 3.53}, "against GaN": {"over the conduction edge": ["HSE06", "HISS", "TASK", "r²SCAN"]}, "in_HSE06": {"both_charges_can_be_the_lowest": false, "mass_weighted_distortion_angstrom_root_u": 6.6, "note": "The two charges differ in their bonds, so the distortion and any relaxation energy include that rebonding, which may have a barrier.", "from the edges of GaN, eV": {"over_valence": 4.23, "under_conduction": -1.02}, "from the edges of amorphous Si₃N₄, eV": {"over_valence": 3.22, "under_conduction": 1.22}, "at the fixed atoms of charge −2": {"vertical_level_eV": 2.83, "relaxation_energy_eV": 1.41}, "eV in a cell of twice the area": 4.31}}, {"charges": "−1/−3", "eV": {"HSE06": 4.16, "HISS": 4.69, "TASK": 3.8, "r²SCAN": 3.5}, "against GaN": {"over the conduction edge": ["HSE06", "HISS", "TASK", "r²SCAN"]}, "in_HSE06": {"both_charges_can_be_the_lowest": true, "mass_weighted_distortion_angstrom_root_u": 7.6, "note": "The two charges differ in their bonds, so the distortion and any relaxation energy include that rebonding, which may have a barrier.", "from the edges of GaN, eV": {"over_valence": 4.16, "under_conduction": -0.95}, "from the edges of amorphous Si₃N₄, eV": {"over_valence": 3.15, "under_conduction": 1.3}, "eV in a cell of twice the area": 4.2}}, {"charges": "−2/−3", "eV": {"HSE06": 4.09, "HISS": 4.58, "TASK": 3.76, "r²SCAN": 3.48}, "against GaN": {"over the conduction edge": ["HSE06", "HISS", "TASK", "r²SCAN"]}, "in_HSE06": {"both_charges_can_be_the_lowest": false, "mass_weighted_distortion_angstrom_root_u": 2.0, "from the edges of GaN, eV": {"over_valence": 4.09, "under_conduction": -0.88}, "from the edges of amorphous Si₃N₄, eV": {"over_valence": 3.07, "under_conduction": 1.37}, "at the fixed atoms of charge −3": {"vertical_level_eV": 3.41, "relaxation_energy_eV": 0.67}, "eV in a cell of twice the area": 4.09}}], "U = E(q+1) + E(q−1) − 2E(q), in eV, by q": {"+2": {"HSE06": -1.09, "HISS": -1.45, "TASK": -1.62, "r²SCAN": -1.14}, "+1": {"HSE06": 1.68, "HISS": 2.11, "TASK": 2.2, "r²SCAN": 1.7}, "0": {"HSE06": 0.04, "HISS": -0.02, "TASK": 0.09, "r²SCAN": 0.14}, "−1": {"HSE06": 1.78, "HISS": 1.88, "TASK": 1.82, "r²SCAN": 1.62}, "−2": {"HSE06": -0.15, "HISS": -0.23, "TASK": -0.07, "r²SCAN": -0.05}}, "charge_states": [{"charge": "+3", "formation_energy_eV": {"HISS": -1.25, "r²SCAN": 1.3}, "in_HSE06": {"net_spin_moment_mu_B": 0, "atoms": [{"atom": "Si236", "bonds_angstrom": {"N258": 1.703, "N250": 1.753, "N171": 1.78, "N173": 1.841}, "bond_angles_degrees": [90.1, 90.4, 107.3, 110.5, 112.7, 144.4], "iao_charge": 1.48, "iao_charge_in_the_clean_stack": 1.47}, {"atom": "Ga25", "bonds_angstrom": {"N36": 1.878, "N27": 1.888, "N2": 1.897}, "bond_angles_degrees": [112.5, 114.9, 119.1], "iao_charge": 0.86, "iao_charge_in_the_clean_stack": 0.86}, {"atom": "Ga26", "bonds_angstrom": {"N43": 1.859, "N28": 1.879, "N8": 1.891}, "bond_angles_degrees": [112.3, 112.8, 118.9], "iao_charge": 0.82, "iao_charge_in_the_clean_stack": 0.85}, {"atom": "Ga5", "bonds_angstrom": {"N255": 1.959, "N24": 1.996, "N23": 2.034}, "bond_angles_degrees": [98.4, 100.7, 118.0], "iao_charge": 0.61, "iao_charge_in_the_clean_stack": 0.88}, {"atom": "Si224", "bonds_angstrom": {"N258": 1.715, "N263": 1.738, "N254": 1.787}, "bond_angles_degrees": [91.8, 104.7, 106.0], "iao_charge": 1.1, "iao_charge_in_the_clean_stack": 1.49}, {"atom": "N250", "bonds_angstrom": {"Si236": 1.753, "Si167": 1.822, "Si207": 1.847, "Si204": 2.171}, "bond_angles_degrees": [90.4, 91.3, 106.7, 107.6, 112.6, 136.2], "iao_charge": -1.01, "iao_charge_in_the_clean_stack": -1.08}, {"atom": "N259", "bonds_angstrom": {"N254": 1.438, "Si216": 1.717, "Si232": 1.794}, "bond_angles_degrees": [108.5, 114.0, 137.5], "iao_charge": -0.73, "iao_charge_in_the_clean_stack": -1.16}, {"atom": "N254", "bonds_angstrom": {"N259": 1.438, "Si239": 1.76, "Si224": 1.787}, "bond_angles_degrees": [110.9, 112.0, 126.9], "iao_charge": -0.68, "iao_charge_in_the_clean_stack": -1.16}], "distances_across_the_defect_angstrom": {"Ga26–Ga5": 3.52, "Ga25–Ga26": 3.59, "Ga25–Ga5": 3.66, "Si236–Ga26": 5.18, "Si236–Ga5": 5.25, "Si236–Ga25": 6.43}, "new_bonds_angstrom": {"N171–Si236": 1.78, "N173–Si236": 1.84, "Si204–N250": 2.17, "Si224–N263": 1.74, "Si236–N250": 1.75, "N254–N259": 1.44}, "broken_bonds_angstrom": {"Si224–N250": 3.81, "Si224–N259": 2.89, "Si236–N254": 2.58, "Si236–N263": 3.43}, "largest_move_of_a_host_atom_angstrom": {"within 5 Å": 2.98, "beyond": 1.16}, "localised_orbitals": [{"eV": 0.3, "spin": "both", "filling": 1.0, "share_on_the_near_atoms": 0.38, "largest_shares": {"N259": 0.25, "N254": 0.22, "N287": 0.07, "N189": 0.07}}, {"eV": 2.39, "spin": "both", "filling": 0.0, "share_on_the_near_atoms": 0.82, "largest_shares": {"Ga26": 0.21, "Ga25": 0.17, "Si224": 0.11, "Ga5": 0.07}}, {"eV": 3.69, "spin": "both", "filling": 0.0, "share_on_the_near_atoms": 0.6, "largest_shares": {"Ga25": 0.14, "Ga26": 0.08, "Si224": 0.07, "Ga5": 0.06}}], "included_correction_for_periodic_images_eV": 0.94, "near_atoms_angstrom": {"Si224": [0.33, 0.5, -1.78], "Ga5": [0.16, -2.01, -0.17], "Ga25": [-1.8, 0.75, 1.22], "Ga26": [1.79, 0.74, 1.3], "N263": [-0.09, 2.15, -1.42], "N258": [1.97, 0.52, -2.28], "N23": [-1.4, -2.53], "Ga9": [0.05, 3.14, 0.24], "N24": [1.71, -2.46, 1.02], "N2": [-3.2, 0.08, 0.13], "N8": [3.21, 0.15, 0.21], "N27": [-1.59, 2.63, 1.18], "N28": [1.58, 2.61, 1.28], "N36": [-1.55, 0.03, 2.93], "N43": [1.61, 0.03, 3.01], "N254": [-0.24, 0.24, -3.45], "N287": [-2.51, -0.57, -2.35], "N255": [0.61, -3.2, -1.67], "Si239": [-1.98, 0.46, -3.59], "N259": [0.23, -0.76, -4.38], "Si236": [2.13, 1.17, -3.85], "N173": [3.09, -0.32, -4.37], "Si216": [1.73, -1.42, -4.87], "Si232": [-1.2, -1.5, -5.18], "N171": [3.16, 2.62, -3.89], "N250": [1.25, 1.74, -5.26], "Si167": [-0.3, 2.63, -5.56], "Si207": [1.58, 0.71, -6.76], "Si204": [2.89, 3.07, -5.76]}}, "change of HSE06's formation energy in a cell of twice the area, eV": 0.03, "higher_forms_without_the_electronic_search": {"r²SCAN": [{"eV_higher": 0.82, "net_spin_moment_mu_B": 0, "new_bonds_angstrom": {"Ga5–Si224": 2.5, "Ga5–N254": 2.01, "Ga5–N258": 1.88, "N23–Si224": 1.81, "N24–Si224": 1.78, "N171–Si236": 1.97, "Si204–N250": 2.01, "Si224–N255": 1.77, "Si236–N250": 1.96, "N254–N259": 1.45}, "broken_bonds_angstrom": {"Ga5–N23": 3.78, "Ga5–N24": 3.66, "Ga5–N255": 2.86, "Si224–N250": 6.67, "Si224–N254": 4.29, "Si224–N258": 3.84, "Si224–N259": 4.72}}, {"eV_higher": 1.58, "net_spin_moment_mu_B": 0, "new_bonds_angstrom": {"Ga5–Si224": 2.56, "N171–Si236": 1.93, "Si204–N250": 2.05, "Si236–N250": 1.94, "N254–N259": 1.54}, "broken_bonds_angstrom": {"Si224–N250": 3.98}}, {"eV_higher": 2.67, "net_spin_moment_mu_B": 0, "new_bonds_angstrom": {"Ga9–Si236": 2.45, "Ga25–Ga26": 2.83, "Si236–N283": 1.83, "N254–N263": 1.32}, "broken_bonds_angstrom": {"Ga9–N263": 3.16, "Si236–N254": 2.55}}]}}, {"charge": "+2", "formation_energy_eV": {"r²SCAN": 2.52}, "in_HSE06": {"net_spin_moment_mu_B": 1, "atoms": [{"atom": "Si236", "bonds_angstrom": {"N258": 1.697, "N250": 1.766, "N171": 1.791, "N173": 1.853}, "bond_angles_degrees": [88.9, 90.0, 106.2, 108.8, 112.6, 147.7], "iao_charge": 1.48, "iao_charge_in_the_clean_stack": 1.47}, {"atom": "Ga25", "bonds_angstrom": {"N36": 1.923, "N27": 1.929, "N2": 1.98}, "bond_angles_degrees": [108.0, 109.6, 112.0], "iao_charge": 0.71, "iao_charge_in_the_clean_stack": 0.86}, {"atom": "Ga26", "bonds_angstrom": {"N43": 1.901, "N28": 1.92, "N8": 1.972}, "bond_angles_degrees": [106.0, 109.3, 111.0], "iao_charge": 0.67, "iao_charge_in_the_clean_stack": 0.85}, {"atom": "Ga5", "bonds_angstrom": {"N255": 1.969, "N24": 2.026, "N23": 2.068}, "bond_angles_degrees": [97.2, 97.7, 116.7], "iao_charge": 0.6, "iao_charge_in_the_clean_stack": 0.88}, {"atom": "Si224", "bonds_angstrom": {"N258": 1.726, "N263": 1.765, "N254": 1.811}, "bond_angles_degrees": [90.5, 101.8, 103.4], "iao_charge": 1.07, "iao_charge_in_the_clean_stack": 1.49}, {"atom": "N250", "bonds_angstrom": {"Si236": 1.766, "Si167": 1.822, "Si207": 1.847, "Si204": 2.118}, "bond_angles_degrees": [92.0, 92.4, 107.1, 108.7, 113.3, 133.5], "iao_charge": -1.0, "iao_charge_in_the_clean_stack": -1.08}, {"atom": "N259", "bonds_angstrom": {"N254": 1.447, "Si216": 1.716, "Si232": 1.785}, "bond_angles_degrees": [109.2, 114.8, 136.1], "iao_charge": -0.75, "iao_charge_in_the_clean_stack": -1.16}, {"atom": "N254", "bonds_angstrom": {"N259": 1.447, "Si239": 1.767, "Si224": 1.811}, "bond_angles_degrees": [109.8, 110.2, 124.3], "iao_charge": -0.69, "iao_charge_in_the_clean_stack": -1.16}], "distances_across_the_defect_angstrom": {"Ga25–Ga26": 3.11, "Ga26–Ga5": 3.37, "Ga25–Ga5": 3.48, "Si236–Ga26": 5.14, "Si236–Ga5": 5.14, "Si236–Ga25": 6.2}, "new_bonds_angstrom": {"N171–Si236": 1.79, "N173–Si236": 1.85, "Si204–N250": 2.12, "Si224–N263": 1.77, "Si236–N250": 1.77, "N254–N259": 1.45}, "broken_bonds_angstrom": {"Si224–N250": 3.88, "Si224–N259": 2.89, "Si236–N254": 2.5, "Si236–N263": 3.41}, "largest_move_of_a_host_atom_angstrom": {"within 5 Å": 2.94, "beyond": 1.16}, "hirshfeld_spins": {"Ga26": 0.21, "Ga25": 0.19, "Si224": 0.12, "Ga5": 0.07}, "hyperfine_couplings_MHz": [{"atom": "Ga26", "isotope": "Ga-69", "isotropic": 751.5, "principal_values": [696.8, 700.2, 857.4]}, {"atom": "Ga25", "isotope": "Ga-69", "isotropic": 624.9, "principal_values": [575.8, 579.5, 719.5]}, {"atom": "Si224", "isotope": "Si-29", "isotropic": -199.7, "principal_values": [-223.1, -189.4, -186.7]}, {"atom": "Ga5", "isotope": "Ga-69", "isotropic": 201.6, "principal_values": [189.6, 193.6, 221.7]}], "localised_orbitals": [{"eV": 0.37, "spin": "up", "filling": 1.0, "share_on_the_near_atoms": 0.36, "largest_shares": {"N259": 0.2, "N254": 0.16, "N287": 0.1, "N189": 0.09}}, {"eV": 0.46, "spin": "down", "filling": 1.0, "share_on_the_near_atoms": 0.37, "largest_shares": {"N259": 0.24, "N254": 0.21, "N287": 0.08, "N189": 0.07}}, {"eV": 1.14, "spin": "up", "filling": 1.0, "share_on_the_near_atoms": 0.8, "largest_shares": {"Ga26": 0.17, "Ga25": 0.15, "Si224": 0.11, "Ga5": 0.07}}, {"eV": 2.45, "spin": "down", "filling": 0.0, "share_on_the_near_atoms": 0.83, "largest_shares": {"Ga26": 0.2, "Ga25": 0.18, "Si224": 0.1, "Ga5": 0.07}}, {"eV": 3.66, "spin": "up", "filling": 0.0, "share_on_the_near_atoms": 0.52, "largest_shares": {"Ga25": 0.13, "Ga26": 0.11, "N2": 0.04, "Si224": 0.04}}, {"eV": 4.08, "spin": "down", "filling": 0.0, "share_on_the_near_atoms": 0.54, "largest_shares": {"Ga25": 0.13, "Ga26": 0.1, "Si224": 0.06, "Ga5": 0.04}}], "included_correction_for_periodic_images_eV": 0.5, "near_atoms_angstrom": {"Si224": [0.3, 0.41, -1.77], "Ga5": [0.16, -1.97, -0.24], "Ga25": [-1.56, 0.71, 1.17], "Ga26": [1.56, 0.71, 1.26], "N263": [-0.12, 2.08, -1.4], "N258": [1.95, 0.51, -2.27], "N23": [-1.38, -2.52, 1.02], "N24": [1.69, -2.45, 1.01], "N2": [-3.13, 0.09, 0.14], "Ga9": [0.05, 3.13, 0.25], "N8": [3.15, 0.16, 0.24], "N27": [-1.58, 2.64, 1.19], "N28": [1.59, 2.63, 1.29], "N36": [-1.56, 0.04, 2.97], "N43": [1.62, 0.04, 3.04], "N287": [-2.49, -0.57, -2.37], "N254": [-0.22, 0.27, -3.5], "N255": [0.6, -3.22, -1.69], "Si239": [-1.98, 0.47, -3.61], "N259": [0.22, -0.77, -4.41], "Si236": [2.09, 1.16, -3.83], "N173": [3.07, -0.32, -4.36], "Si216": [1.73, -1.43, -4.88], "Si232": [-1.2, -1.51, -5.19], "N171": [3.14, 2.6, -3.88], "N250": [1.27, 1.75, -5.28], "Si167": [-0.3, 2.63, -5.56], "Si207": [1.58, 0.7, -6.77], "Si204": [2.87, 3.05, -5.74]}}, "change of HSE06's formation energy in a cell of twice the area, eV": -0.07, "higher_forms_without_the_electronic_search": {"r²SCAN": [{"eV_higher": 0.72, "net_spin_moment_mu_B": 1, "new_bonds_angstrom": {"N171–Si236": 1.9, "Si204–N250": 2.06, "Si224–N263": 1.96, "Si236–N250": 1.85, "N254–N259": 1.44}, "broken_bonds_angstrom": {"Ga9–N263": 2.43, "Si224–N250": 3.95, "Si224–N259": 2.93}}, {"eV_higher": 1.07, "net_spin_moment_mu_B": 1, "new_bonds_angstrom": {"Ga5–Si224": 2.55, "N171–Si236": 1.93, "Si204–N250": 2.05, "Si236–N250": 1.95, "N254–N259": 1.54}, "broken_bonds_angstrom": {"Si224–N250": 3.99}}]}}, {"charge": "+1", "formation_energy_eV": {"HISS": 1.87, "r²SCAN": 2.59}, "in_HSE06": {"net_spin_moment_mu_B": 0, "atoms": [{"atom": "Si236", "bonds_angstrom": {"N263": 1.67, "N254": 1.709, "N258": 1.723}, "bond_angles_degrees": [88.9, 96.3, 122.7], "iao_charge": 1.2, "iao_charge_in_the_clean_stack": 1.47}, {"atom": "Ga25", "bonds_angstrom": {"N27": 1.922, "N36": 1.925, "N2": 1.938}, "bond_angles_degrees": [107.9, 110.9, 112.5], "iao_charge": 0.72, "iao_charge_in_the_clean_stack": 0.86}, {"atom": "Ga26", "bonds_angstrom": {"N43": 1.92, "N28": 1.929, "N8": 1.94}, "bond_angles_degrees": [105.6, 109.0, 112.0], "iao_charge": 0.64, "iao_charge_in_the_clean_stack": 0.85}, {"atom": "Ga5", "bonds_angstrom": {"N255": 1.911, "N24": 1.934, "N23": 1.964}, "bond_angles_degrees": [104.3, 107.7, 130.4], "iao_charge": 0.84, "iao_charge_in_the_clean_stack": 0.88}], "distances_across_the_defect_angstrom": {"Si236–Ga26": 3.0, "Ga25–Ga26": 3.22, "Si236–Ga25": 3.33, "Si236–Ga5": 3.56, "Ga26–Ga5": 3.57, "Ga25–Ga5": 3.76}, "largest_move_of_a_host_atom_angstrom": {"within 5 Å": 0.27, "beyond": 0.12}, "localised_orbitals": [{"eV": 3.19, "spin": "both", "filling": 0.0, "share_on_the_near_atoms": 0.79, "largest_shares": {"Ga5": 0.16, "Si236": 0.15, "Ga26": 0.12, "Ga25": 0.12}}, {"eV": 3.62, "spin": "both", "filling": 0.0, "share_on_the_near_atoms": 0.59, "largest_shares": {"Ga25": 0.13, "Si236": 0.1, "Ga5": 0.09, "Ga26": 0.07}}, {"eV": 3.84, "spin": "both", "filling": 0.0, "share_on_the_near_atoms": 0.68, "largest_shares": {"Ga26": 0.12, "Ga25": 0.12, "Si236": 0.11, "Ga5": 0.09}}], "included_correction_for_periodic_images_eV": 0.11, "near_atoms_angstrom": {"Si236": [0.29, 0.92, -1.55], "Ga26": [1.54, 0.71, 1.16], "Ga25": [-1.67, 0.74, 1.13], "Ga5": [0.13, -2.32, -0.09], "N263": [-0.08, 2.53, -1.27], "N258": [1.77, 0.42, -2.27], "N23": [-1.45, -2.53, 1.06], "N8": [3.11, 0.14, 0.17], "N24": [1.7, -2.48], "N254": [-0.45, 0.84, -3.1], "N2": [-3.24, 0.12, 0.17], "N28": [1.55, 2.63, 1.31], "Ga9": [-0.01, 3.3, 0.41], "N36": [-1.59, 0.05, 2.93], "N43": [1.56, 0.05, 2.97], "N27": [-1.65, 2.66, 1.24], "N287": [-2.57, -0.5, -2.29], "N255": [0.61, -3.21, -1.71]}}, "change of HSE06's formation energy in a cell of twice the area, eV": -0.02, "higher_forms_without_the_electronic_search": {"r²SCAN": [{"eV_higher": 1.22, "net_spin_moment_mu_B": 0, "new_bonds_angstrom": {"Ga5–Si224": 2.64, "Ga25–Ga26": 2.7, "N171–Si236": 1.87, "N173–Si236": 1.93, "Si204–N250": 2.05, "Si224–N263": 1.8, "Si236–N250": 1.81, "N254–N259": 1.48}, "broken_bonds_angstrom": {"Si224–N250": 4.05, "Si224–N259": 2.94, "Si236–N263": 3.22}}, {"eV_higher": 1.7, "net_spin_moment_mu_B": 0, "new_bonds_angstrom": {"Ga5–Si224": 2.62, "Ga25–Ga26": 2.71, "N171–Si236": 1.92, "Si204–N250": 2.04, "Si224–N263": 2.06, "Si236–N250": 1.86, "N254–N259": 1.44}, "broken_bonds_angstrom": {"Ga9–N263": 2.59, "Si224–N250": 3.97, "Si224–N259": 2.9}}, {"eV_higher": 1.83, "net_spin_moment_mu_B": 0, "new_bonds_angstrom": {"Ga5–Si224": 2.53, "Ga25–Ga26": 2.71, "N171–Si236": 1.94, "Si204–N250": 2.04, "Si236–N250": 1.96, "N254–N259": 1.53}, "broken_bonds_angstrom": {"Si224–N250": 4.0}}]}}, {"charge": "0", "formation_energy_eV": {"HISS": 4.82, "r²SCAN": 4.36}, "in_HSE06": {"net_spin_moment_mu_B": 1, "atoms": [{"atom": "Si236", "bonds_angstrom": {"N263": 1.719, "N258": 1.758, "N254": 1.783}, "bond_angles_degrees": [86.8, 87.4, 114.4], "iao_charge": 1.09, "iao_charge_in_the_clean_stack": 1.47}, {"atom": "Ga25", "bonds_angstrom": {"N27": 1.93, "N36": 1.943, "N2": 1.988}, "bond_angles_degrees": [107.2, 109.0, 110.5], "iao_charge": 0.71, "iao_charge_in_the_clean_stack": 0.86}, {"atom": "Ga26", "bonds_angstrom": {"N43": 1.923, "N28": 1.93, "N8": 1.976}, "bond_angles_degrees": [106.6, 107.2, 111.0], "iao_charge": 0.63, "iao_charge_in_the_clean_stack": 0.85}, {"atom": "Ga5", "bonds_angstrom": {"N255": 1.978, "N24": 2.034, "N23": 2.08}, "bond_angles_degrees": [96.8, 98.2, 120.8], "iao_charge": 0.62, "iao_charge_in_the_clean_stack": 0.88}], "distances_across_the_defect_angstrom": {"Si236–Ga5": 2.9, "Si236–Ga26": 3.05, "Ga25–Ga26": 3.08, "Si236–Ga25": 3.23, "Ga26–Ga5": 3.41, "Ga25–Ga5": 3.56}, "new_bonds_angstrom": {"Si217–N254": 2.11}, "largest_move_of_a_host_atom_angstrom": {"within 5 Å": 0.39, "beyond": 0.18}, "hirshfeld_spins": {"Ga26": 0.19, "Ga25": 0.17, "Si236": 0.13, "Ga5": 0.11}, "hyperfine_couplings_MHz": [{"atom": "Ga26", "isotope": "Ga-69", "isotropic": 814.1, "principal_values": [762.3, 765.5, 914.4]}, {"atom": "Ga25", "isotope": "Ga-69", "isotropic": 640.1, "principal_values": [596.9, 600.8, 722.5]}, {"atom": "Ga5", "isotope": "Ga-69", "isotropic": 554.0, "principal_values": [532.4, 535.2, 594.4]}, {"atom": "Si236", "isotope": "Si-29", "isotropic": -193.7, "principal_values": [-216.1, -184.6, -180.4]}], "localised_orbitals": [{"eV": 1.74, "spin": "up", "filling": 1.0, "share_on_the_near_atoms": 0.83, "largest_shares": {"Ga26": 0.17, "Ga25": 0.15, "Si236": 0.12, "Ga5": 0.1}}, {"eV": 3.04, "spin": "down", "filling": 0.0, "share_on_the_near_atoms": 0.82, "largest_shares": {"Ga26": 0.19, "Ga25": 0.16, "Si236": 0.11, "Ga5": 0.11}}, {"eV": 4.04, "spin": "up", "filling": 0.0, "share_on_the_near_atoms": 0.35, "largest_shares": {"Ga25": 0.09, "Ga26": 0.06, "Si236": 0.04, "N2": 0.03}}, {"eV": 4.23, "spin": "up", "filling": 0.0, "share_on_the_near_atoms": 0.49, "largest_shares": {"Ga25": 0.13, "Ga26": 0.09, "Si236": 0.06, "N2": 0.04}}], "included_correction_for_periodic_images_eV": 0.0, "near_atoms_angstrom": {"Si236": [0.17, 0.59, -1.53], "Ga5": [0.1, -2.02, -0.26], "Ga26": [1.48, 0.73, 1.23], "Ga25": [-1.61, 0.76, 1.17], "N263": [-0.25, 2.21, -1.12], "N258": [1.73, 0.42, -2.31], "N8": [3.05, 0.16, 0.18], "N23": [-1.43, -2.5, 1.06], "N24": [1.65, -2.44, 0.99], "N2": [-3.2, 0.12, 0.18], "Ga9": [-0.04, 3.25, 0.4], "N254": [-0.5, 0.91, -3.15], "N28": [1.55, 2.66, 1.32], "N36": [-1.61, 0.06, 2.98], "N43": [1.57, 0.06, 3.03], "N27": [-1.67, 2.68, 1.3], "N287": [-2.55, -0.53, -2.3], "N255": [0.6, -3.24, -1.74]}}, "change of HSE06's formation energy in a cell of twice the area, eV": 0.02}, {"charge": "−1", "formation_energy_eV": {"HISS": 7.74, "r²SCAN": 6.28}, "in_HSE06": {"net_spin_moment_mu_B": 0, "atoms": [{"atom": "Si236", "bonds_angstrom": {"N263": 1.746, "N258": 1.778, "N254": 1.811, "Ga5": 2.696}, "bond_angles_degrees": [85.3, 85.9, 100.5, 110.7, 126.7, 137.1], "iao_charge": 1.06, "iao_charge_in_the_clean_stack": 1.47}, {"atom": "Ga25", "bonds_angstrom": {"N27": 1.97, "N36": 1.987, "N2": 2.113, "Ga26": 2.704}, "bond_angles_degrees": [95.0, 98.1, 102.1, 104.4, 105.1, 147.1], "iao_charge": 0.58, "iao_charge_in_the_clean_stack": 0.86}, {"atom": "Ga26", "bonds_angstrom": {"N43": 1.959, "N28": 1.965, "N8": 2.074, "Ga25": 2.704}, "bond_angles_degrees": [96.9, 99.4, 100.8, 105.4, 105.5, 144.1], "iao_charge": 0.52, "iao_charge_in_the_clean_stack": 0.85}, {"atom": "Ga5", "bonds_angstrom": {"N255": 1.994, "N24": 2.099, "N23": 2.155, "Si236": 2.696}, "bond_angles_degrees": [91.7, 96.7, 106.6, 118.3, 118.4, 122.1], "iao_charge": 0.57, "iao_charge_in_the_clean_stack": 0.88}], "distances_across_the_defect_angstrom": {"Si236–Ga5": 2.7, "Ga25–Ga26": 2.7, "Si236–Ga26": 3.02, "Si236–Ga25": 3.14, "Ga26–Ga5": 3.34, "Ga25–Ga5": 3.44}, "new_bonds_angstrom": {"Ga5–Si236": 2.7, "Ga25–Ga26": 2.7, "Si217–N254": 2.06}, "largest_move_of_a_host_atom_angstrom": {"within 5 Å": 0.48, "beyond": 0.23}, "localised_orbitals": [{"eV": 1.93, "spin": "both", "filling": 1.0, "share_on_the_near_atoms": 0.83, "largest_shares": {"Ga26": 0.17, "Ga25": 0.16, "Si236": 0.11, "Ga5": 0.09}}, {"eV": 4.8, "spin": "both", "filling": 0.0, "share_on_the_near_atoms": 0.44, "largest_shares": {"Ga25": 0.1, "Ga26": 0.08, "Si236": 0.06, "N2": 0.04}}], "included_correction_for_periodic_images_eV": 0.1, "near_atoms_angstrom": {"Si236": [0.14, 0.48, -1.54], "Ga26": [1.3, 0.72, 1.24], "Ga5": [0.09, -1.94, -0.37], "Ga25": [-1.41, 0.74, 1.18], "N263": [-0.28, 2.12, -1.11], "N258": [1.73, 0.43, -2.33], "N8": [3.0, 0.16, 0.19], "N23": [-1.43, -2.49, 1.06], "N24": [1.62, -2.43, 0.98], "N2": [-3.17, 0.12, 0.19], "Ga9": [-0.04, 3.22, 0.39], "N254": [-0.52, 0.91, -3.18], "N28": [1.55, 2.67, 1.33], "N27": [-1.67, 2.69, 1.31], "N36": [-1.62, 0.07, 3.04], "N43": [1.57, 0.07, 3.07], "N287": [-2.57, -0.54, -2.31], "N255": [0.58, -3.27, -1.78]}}, "change of HSE06's formation energy in a cell of twice the area, eV": -0.01, "higher_forms_without_the_electronic_search": {"r²SCAN": [{"eV_higher": 1.38, "net_spin_moment_mu_B": 0, "new_bonds_angstrom": {"Ga5–Si224": 2.59, "Ga25–Ga26": 2.69, "N171–Si236": 1.96, "Si204–N250": 1.84}, "broken_bonds_angstrom": {"Si224–N250": 3.89}}]}}, {"charge": "−2", "formation_energy_eV": {"HISS": 12.55, "r²SCAN": 9.8}, "in_HSE06": {"net_spin_moment_mu_B": 1, "atoms": [{"atom": "Si236", "bonds_angstrom": {"N263": 1.769, "N258": 1.841, "Ga26": 2.398, "Ga5": 2.516}, "bond_angles_degrees": [87.9, 100.6, 101.5, 102.9, 105.0, 151.1], "iao_charge": 0.69, "iao_charge_in_the_clean_stack": 1.47}, {"atom": "Ga25", "bonds_angstrom": {"N27": 1.973, "N36": 2.009, "N2": 2.03}, "bond_angles_degrees": [102.8, 107.9, 109.1], "iao_charge": 0.56, "iao_charge_in_the_clean_stack": 0.86}, {"atom": "Ga26", "bonds_angstrom": {"N28": 1.955, "N43": 1.966, "N8": 2.022, "Si236": 2.398}, "bond_angles_degrees": [88.0, 102.8, 104.0, 107.7, 109.2, 142.0], "iao_charge": 0.52, "iao_charge_in_the_clean_stack": 0.85}, {"atom": "Ga5", "bonds_angstrom": {"N255": 1.977, "N24": 2.122, "N23": 2.156, "Si236": 2.516}, "bond_angles_degrees": [92.6, 96.3, 107.0, 116.0, 118.7, 118.7], "iao_charge": 0.55, "iao_charge_in_the_clean_stack": 0.88}, {"atom": "N254", "bonds_angstrom": {"Si224": 1.677, "Si239": 1.692, "Si217": 1.889, "Si167": 2.092}, "bond_angles_degrees": [91.8, 93.6, 96.3, 109.5, 128.1, 131.7], "iao_charge": -1.14, "iao_charge_in_the_clean_stack": -1.16}], "distances_across_the_defect_angstrom": {"Si236–Ga26": 2.4, "Si236–Ga5": 2.52, "Si236–Ga25": 2.8, "Ga25–Ga26": 3.07, "Ga26–Ga5": 3.41, "Ga25–Ga5": 3.47}, "new_bonds_angstrom": {"Ga5–Si236": 2.52, "Ga26–Si236": 2.4, "Si167–N254": 2.09, "Si204–N250": 2.07, "Si217–N254": 1.89}, "broken_bonds_angstrom": {"Si236–N254": 2.99}, "largest_move_of_a_host_atom_angstrom": {"within 5 Å": 0.77, "beyond": 0.39}, "hirshfeld_spins": {"Ga25": 0.3, "Si236": 0.16, "Ga26": 0.06, "N2": 0.05}, "hyperfine_couplings_MHz": [{"atom": "Ga25", "isotope": "Ga-69", "isotropic": 2527.2, "principal_values": [2453.3, 2454.4, 2673.9]}, {"atom": "Si236", "isotope": "Si-29", "isotropic": -104.5, "principal_values": [-135.9, -90.9, -86.6]}, {"atom": "Ga26", "isotope": "Ga-69", "isotropic": 67.5, "principal_values": [45.5, 54.8, 102.4]}, {"atom": "N2", "isotope": "N-14", "isotropic": 27.1, "principal_values": [24.4, 24.5, 32.4]}], "localised_orbitals": [{"eV": 2.08, "spin": "up", "filling": 1.0, "share_on_the_near_atoms": 0.81, "largest_shares": {"Si236": 0.2, "Ga5": 0.16, "Ga26": 0.12, "N258": 0.06}}, {"eV": 2.24, "spin": "down", "filling": 1.0, "share_on_the_near_atoms": 0.82, "largest_shares": {"Si236": 0.21, "Ga5": 0.15, "Ga26": 0.14, "N258": 0.05}}, {"eV": 3.1, "spin": "up", "filling": 1.0, "share_on_the_near_atoms": 0.85, "largest_shares": {"Ga25": 0.28, "Si236": 0.15, "Ga26": 0.07, "N263": 0.06}}, {"eV": 4.54, "spin": "down", "filling": 0.0, "share_on_the_near_atoms": 0.52, "largest_shares": {"Ga25": 0.17, "Si236": 0.09, "Ga26": 0.04, "N263": 0.03}}], "included_correction_for_periodic_images_eV": 0.34, "near_atoms_angstrom": {"Si236": [0.35, 0.47, -0.95], "Ga5": [0.09, -1.96, -0.35], "Ga25": [-1.56, 0.74, 1.08], "Ga26": [1.52, 0.76, 1.13], "N263": [-0.32, 2.09, -1.17], "N258": [1.67, 0.43, -2.23], "N23": [-1.43, -2.52, 1.08], "N24": [1.66, -2.45, 0.99], "N8": [3.2, 0.14, 0.19], "Ga9": [-0.04, 3.2, 0.33], "N2": [-3.24, 0.12, 0.12], "N43": [1.58, 0.09, 2.98], "N36": [-1.61, 0.08, 2.98], "N28": [1.56, 2.7, 1.33], "N27": [-1.67, 2.69, 1.29], "N287": [-2.43, -0.48, -2.38], "N255": [0.59, -3.26, -1.75], "N254": [-0.55, 1.32, -3.66], "Si217": [-1.14, 2.75, -2.57], "Si224": [0.94, 0.57, -3.8], "Si239": [-2.08, 0.61, -3.65], "Si167": [-0.36, 2.52, -5.36]}}, "change of HSE06's formation energy in a cell of twice the area, eV": 0.06}, {"charge": "−3", "formation_energy_eV": {"HISS": 17.13, "r²SCAN": 13.28}, "in_HSE06": {"net_spin_moment_mu_B": 0, "atoms": [{"atom": "Si236", "bonds_angstrom": {"N263": 1.817, "N258": 1.985, "Ga26": 2.328, "Ga5": 2.453, "Ga25": 2.525}, "iao_charge": 0.53, "iao_charge_in_the_clean_stack": 1.47}, {"atom": "Ga25", "bonds_angstrom": {"N27": 2.038, "N2": 2.076, "N36": 2.098, "Si236": 2.525}, "bond_angles_degrees": [97.9, 104.5, 105.8, 106.1, 106.9, 132.7], "iao_charge": 0.39, "iao_charge_in_the_clean_stack": 0.86}, {"atom": "Ga26", "bonds_angstrom": {"N28": 1.968, "N43": 1.978, "N8": 2.011, "Si236": 2.328}, "bond_angles_degrees": [93.1, 102.6, 102.6, 108.4, 110.2, 138.4], "iao_charge": 0.52, "iao_charge_in_the_clean_stack": 0.85}, {"atom": "Ga5", "bonds_angstrom": {"N255": 1.979, "N24": 2.128, "N23": 2.213, "Si236": 2.453}, "bond_angles_degrees": [92.2, 97.0, 109.7, 114.6, 116.2, 120.7], "iao_charge": 0.54, "iao_charge_in_the_clean_stack": 0.88}, {"atom": "N254", "bonds_angstrom": {"Si224": 1.681, "Si239": 1.693, "Si217": 1.922, "Si167": 2.005}, "bond_angles_degrees": [91.7, 94.5, 98.7, 111.1, 127.4, 129.0], "iao_charge": -1.13, "iao_charge_in_the_clean_stack": -1.16}], "distances_across_the_defect_angstrom": {"Si236–Ga26": 2.33, "Si236–Ga5": 2.45, "Si236–Ga25": 2.53, "Ga25–Ga26": 3.08, "Ga26–Ga5": 3.35, "Ga25–Ga5": 3.38}, "new_bonds_angstrom": {"Ga5–Si236": 2.45, "Ga25–Si236": 2.53, "Ga26–Si236": 2.33, "Si167–N254": 2.0, "Si204–N250": 2.04, "Si217–N254": 1.92}, "broken_bonds_angstrom": {"Si236–N254": 3.13}, "largest_move_of_a_host_atom_angstrom": {"within 5 Å": 0.83, "beyond": 0.4}, "localised_orbitals": [{"eV": 2.54, "spin": "both", "filling": 1.0, "share_on_the_near_atoms": 0.82, "largest_shares": {"Si236": 0.22, "Ga5": 0.16, "Ga26": 0.12, "N258": 0.05}}, {"eV": 3.67, "spin": "both", "filling": 1.0, "share_on_the_near_atoms": 0.85, "largest_shares": {"Ga25": 0.25, "Si236": 0.17, "N263": 0.07, "Ga26": 0.06}}], "included_correction_for_periodic_images_eV": 0.84, "near_atoms_angstrom": {"Si236": [0.27, 0.47, -0.81], "Ga25": [-1.51, 0.69, 0.96], "Ga5": [0.16, -1.93, -0.35], "Ga26": [1.56, 0.74, 1.11], "N263": [-0.22, 2.17, -1.22], "N258": [1.66, 0.42, -2.23], "N23": [-1.43, -2.52, 1.08], "N24": [1.7, -2.48, 1.01], "Ga9": [-0.03, 3.2, 0.34], "N8": [3.25, 0.13, 0.19], "N2": [-3.3, 0.11, 0.09], "N43": [1.59, 0.08, 2.97], "N36": [-1.61, 0.08, 2.97], "N28": [1.58, 2.69, 1.34], "N27": [-1.67, 2.7, 1.28], "N287": [-2.45, -0.47, -2.4], "N255": [0.6, -3.26, -1.75], "Si224": [0.93, 0.57, -3.77], "Si217": [-1.12, 2.78, -2.56], "N254": [-0.55, 1.34, -3.7], "Si239": [-2.09, 0.63, -3.64], "Si167": [-0.36, 2.5, -5.33]}}, "change of HSE06's formation energy in a cell of twice the area, eV": 0.06, "higher_forms_without_the_electronic_search": {"r²SCAN": [{"eV_higher": 1.08, "net_spin_moment_mu_B": 0, "new_bonds_angstrom": {"Ga5–Si236": 2.45, "N23–Ga25": 1.99, "Ga26–Si236": 2.43, "Si167–N254": 2.07, "Si204–N250": 2.06, "Si217–N254": 1.92}, "broken_bonds_angstrom": {"Ga21–N23": 3.02, "Si236–N254": 2.91}}, {"eV_higher": 1.18, "net_spin_moment_mu_B": 0, "new_bonds_angstrom": {"Ga5–Si236": 2.57, "N23–Ga25": 2.0, "Ga25–Ga26": 2.74, "Si217–N254": 2.09}, "broken_bonds_angstrom": {"Ga21–N23": 2.97}}]}}], "to_add_to_HSE06's_formation_energies_eV": {"with N from GaN that is in equilibrium with the element Ga": -1.12}, "charges_tried_and_not_held": {"HSE06": {"+4": "the charge or a change of bonds went elsewhere in the stack"}, "r²SCAN": {"+4": "the charge or a change of bonds went elsewhere in the stack", "−4": "an electron lay in the stack's own empty states, wholly or in part"}}, "agreement_of_the_functionals": {"formation_energies_of_one_sign": "6 of 7"}, "run_times": ["r²SCAN relaxation in our DFT code (298 atoms): 88 s on 16 vCPUs (AMD EPYC).", "search of the defect's forms with the learned potential PET-MAD, 2 runs (297 atoms): 349 to 612 s each on 16 vCPUs (AMD EPYC, Intel Xeon).", "r²SCAN single point with a search for lower states in our DFT code (298 atoms): 146 s on 16 vCPUs (AMD EPYC).", "r²SCAN rough single points on the proposed forms in our DFT code, 8 runs (297 atoms): 159 to 208 s each on 16 vCPUs (AMD EPYC 9755, Intel Xeon 6975P-C).", "r²SCAN relaxation in our DFT code, 51 runs (297 to 298 atoms): 12 to 39 s each on one H100.", "relaxations with a learned potential, and not DFT, 12 runs (297 atoms): 9 to 19 s each on one shared H100.", "r²SCAN single point with a search for lower states in our DFT code, 7 runs (297 atoms): 13 to 17 s each on one H100.", "HSE06 relaxation in our DFT code (298 atoms): 22 s on one H200.", "HSE06 single point with a search for lower states in our DFT code (298 atoms): 43 s on one H200.", "HSE06 relaxation in our DFT code, 15 runs (297 to 595 atoms): 19 to 134 s each on one H100.", "HSE06 single point with a search for lower states in our DFT code, 16 runs (297 atoms): 41 to 59 s each on one H100.", "HISS single point with a search for lower states in our DFT code, 7 runs (297 atoms): 55 to 59 s each on one H100.", "HISS single point with a search for lower states in our DFT code (298 atoms): 59 s on one H200.", "TASK single point with a search for lower states in our DFT code, 7 runs (297 atoms): 13 to 19 s each on one H100.", "TASK single point with a search for lower states in our DFT code (298 atoms): 153 s on 16 vCPUs (AMD EPYC).", "HSE06 relaxation in our DFT code (596 atoms): 509 s on 60 vCPUs (AMD EPYC)."]}